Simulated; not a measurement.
{"formula": "W2CrMn5B2", "space_group": "P4/mbm", "property": "altermagnetism and spin splitting", "method": {"name": "r²SCAN", "program": "The DFT code and BoltzTraP2 26.3.1", "known_error": "Its classing of a given order agreed with a second analysis for all 137 antiferromagnets in our tests, and r²SCAN overstated the largest splitting by 40% in the one metal that we set against photoemission (Yang et al., arXiv:2405.12575)."}, "notes": ["The remaining notes are on the crystal's structure and ground state.", "r²SCAN puts the magnetic metals Cr, Fe and Co too low in energy beside many of their compounds, so one that has been made can seem unstable, most of all where that element is among its competing phases.", "r²SCAN can give a metal moments that are too large, or that the real one lacks, and can choose the wrong order."], "caution": "The crystal's structure or ground state is in some doubt; see the notes after the results.", "values": {"is_altermagnet": true, "largest_spin_moment_within_a_sphere_μB": 2.41, "wave_type": "d", "mean_splitting_in_the_top_1_eV_of_filled_states_eV": 0.027, "mean_splitting_in_the_bottom_1_eV_of_empty_states_eV": 0.024, "largest_splitting_in_those_filled_states_eV": 0.177, "largest_spin_polarisation_of_a_current_percent": null, "is_clearly_below_other_sorts_of_order": false}, "structure": {"cell": {"a": 8.478, "c": 3.116}, "sites": [["W", "4g", 0.173, 0.673, 0], ["Cr", "2a", 0, 0, 0], ["Mn", "2c", 0, 0.5, 0.5], ["Mn", "8j", 0.0669, 0.213, 0.5], ["B", "4g", 0.3811, 0.8811, 0]], "relaxed_in": "r²SCAN", "starting_structure": "a calculated one from the Alexandria database"}, "ground_state": {"method": "r²SCAN", "program": "dft", "energy_above_hull_meV_per_atom": 134, "magnetic_order": "antiferromagnetic", "kind_of_order_is_decided_in_this_method": false}, "notes_on_the_results": {"notes": ["In the calculated order, spins are opposed in all of the Cr–Mn2 pairs at 2.45 Å and in half of the Mn1–Mn2 pairs at 2.50 Å. An element's sites are numbered as they come in the structure. The real crystal's pattern can be another.", "It is an altermagnet, of d-wave type. No translation or inversion takes one spin's atoms to the other's, but a twofold screw rotation does. So the two spins' bands are split, with a sign that changes across two surfaces through Γ. Of the orders that were searched, the best that isn't an altermagnet lies within 4 meV per Cr or Mn atom of it, which is too close to rank. That compares the best order of each sort on the structure and k-points of the search's rougher runs, and so leaves out what each gains by relaxing. An order that alternates from cell to cell is no altermagnet. For each of the 7 distinct ways to double the cell, the one that is most like this order was also run, with no atom moved from this order's own relaxed structure. The one that alternates across the (100) planes couldn't be compared, since a run failed or didn't keep the moments. So the altermagnet isn't ranked against other sorts of order.", "The splittings leave out spin–orbit coupling, and are between each band and the same band of the other spin at its k-point. A mean splitting is over a mesh of 1,009 k-points that is skewed to keep off the planes where symmetry allows no splitting. The largest splitting found in the top 1 eV of the filled states is 0.18 eV, between −0.12 and +0.05 eV from the Fermi level, at a point near k = (0.28, 0.13, 0.02). Bands are paired in order of energy, which understates a splitting where they cross. By BoltzTraP2, at 300 K and with one relaxation time for both spins, a current is polarised by 3% at most, which is less than the k-mesh resolves. Here k is in the reciprocal axes of the conventional cell.", "The remaining notes are on the crystal's structure and ground state.", "The magnetic order is undecided, since the lowest states are too close to rank with confidence."]}, "run_times": {"this_property": ["r²SCAN single point with band energies, 2 runs (20 atoms, 400 k-points, bands at 252 k-points, spin-polarised): 63 to 76 s each on 16 vCPUs (AMD EPYC).", "BoltzTraP2, band interpolation and Boltzmann transport for one spin (20 atoms, 15 bands, 266 irreducible k-points): 3 s on 16 vCPUs (Intel Xeon).", "r²SCAN single point, 8 runs (spin-polarised): from 24 s (20 atoms, 192 k-points) to 3.6 min (40 atoms, 96 k-points) on 16 vCPUs, summing to 19 min.", "Together these used 5.6 vCPU-hours."]}}